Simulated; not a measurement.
{"formula": "CuInHfS4", "space_group": "Imma", "property": "Seebeck coefficient against doping and temperature", "of": {"carriers": "holes"}, "method": {"name": "Boltzmann equation at a constant relaxation time, on HSE06's bands with spin–orbit coupling, as our own script fitted them to its levels and r²SCAN's", "program": "The DFT code and BoltzTraP2 26.3.1", "known_error": "In our tests on 16 doped crystals with gaps under 1 eV in r²SCAN, it missed 66 measured coefficients by 20 μV/K in the median, and nine in ten by under 70."}, "notes": ["BoltzTraP2 interpolated the bands from 255 k-points that symmetry leaves distinct, and misses further points near the edges by about 2 meV.", "Each mass is that of one parabolic band with as many holes and the same conductivity or Seebeck coefficient.", "The values without an axis are for grains of all orientations side by side.", "While one sign of carrier conducts, the coefficient depends on how the relaxation time changes with energy, and not on its length. The second set of values has scattering in proportion to the density of states, which in doped crystals missed measurements by more, nearly always falling short, and sometimes had the wrong sign.", "Doping only moves the Fermi level in the static crystal's bands, which is crude at 10²¹ per cm³. Phonon drag and polarons are left out, and whether the crystal can be so doped or so heated isn't calculated.", "The remaining notes are on the crystal's structure and ground state.", "r²SCAN puts Cu's and Ag's filled d levels too high, so such a compound's gap is typically 0.6 to 1.1 eV too narrow, and can close."], "caution": "Some of these results are doubtful; see the notes after them.", "values": {"net_doping_per_cm3": [1e+18, 1e+19, 1e+20, 1e+21], "seebeck_coefficient_microvolt_per_K": {"300 K": [569, 378, 217, 81], "600 K": [704, 506, 313, 138], "900 K": [754, 561, 364, 177]}, "seebeck_coefficient_with_scattering_by_density_of_states_microvolt_per_K": {"300 K": [411, 221, 94, 30], "600 K": [576, 379, 200, 67], "900 K": [608, 462, 270, 106]}, "seebeck_coefficient_by_axis_microvolt_per_K": {"a": {"300 K": [528, 339, 199, 94], "600 K": [702, 505, 316, 151], "900 K": [762, 569, 373, 187]}, "b": {"300 K": [636, 440, 251, 80], "600 K": [720, 522, 324, 134], "900 K": [756, 564, 366, 173]}, "c": {"300 K": [578, 383, 208, 68], "600 K": [689, 491, 297, 123], "900 K": [742, 548, 351, 166]}}, "conductivity_over_relaxation_time_1e18_per_ohm_m_s": {"300 K": [0.032, 0.32, 2.9, 28], "600 K": [0.027, 0.27, 2.7, 24], "900 K": [0.023, 0.22, 2.2, 20]}, "conductivity_over_relaxation_time_by_axis_1e18_per_ohm_m_s": {"a": {"300 K": [0.043, 0.41, 3.3, 30], "600 K": [0.031, 0.31, 3.0, 27], "900 K": [0.026, 0.26, 2.6, 24]}, "b": {"300 K": [0.023, 0.23, 2.6, 31], "600 K": [0.026, 0.27, 2.7, 25], "900 K": [0.023, 0.23, 2.3, 20]}, "c": {"300 K": [0.031, 0.3, 2.9, 24], "600 K": [0.024, 0.24, 2.4, 19], "900 K": [0.019, 0.19, 1.8, 16]}}, "undoped_seebeck_coefficient_microvolt_per_K": {"900 K": -273}, "undoped_seebeck_coefficient_with_scattering_by_density_of_states_microvolt_per_K": {"900 K": -692}, "undoped_seebeck_coefficient_by_axis_microvolt_per_K": {"a": {"900 K": -292}, "b": {"900 K": -347}, "c": {"900 K": -101}}, "undoped_conductivity_over_relaxation_time_1e18_per_ohm_m_s": {"900 K": 0.0026}, "undoped_conductivity_over_relaxation_time_by_axis_1e18_per_ohm_m_s": {"a": {"900 K": 0.003}, "b": {"900 K": 0.0031}, "c": {"900 K": 0.0017}}, "undoped_carriers_of_each_sign_per_cm3": {"900 K": 3.4e+16}, "fermi_level_below_the_valence_band_top_eV": {"300 K": [-0.09, -0.03, 0.04, 0.16], "600 K": [-0.26, -0.14, -0.02, 0.14], "900 K": [-0.47, -0.29, -0.11, 0.09]}, "conductivity_mass_in_electron_masses": {"300 K": [0.87, 0.89, 0.96, 0.99], "600 K": [1.0, 1.0, 1.1, 1.2], "900 K": [1.3, 1.3, 1.3, 1.4]}, "seebeck_mass_in_electron_masses": {"300 K": [1.8, 1.9, 2.4, 2.8], "600 K": [2.6, 2.6, 2.6, 2.7], "900 K": [2.6, 2.6, 2.6, 2.6]}, "highest_power_factor_over_relaxation_time_1e10_W_per_m_K2_s": {"300 K": 21, "600 K": 46, "900 K": 62}, "doping_at_that_power_factor_per_cm3": {"300 K": 5e+20, "600 K": 7e+20, "900 K": 1e+21}, "seebeck_coefficient_at_that_power_factor_microvolt_per_K": {"300 K": 119, "600 K": 159, "900 K": 177}, "gap_of_these_bands_eV": 1.29}, "structure": {"cell": {"a": 7.321, "b": 7.398, "c": 10.643}, "sites": [["Cu", "4e", 0, 0.25, 0.6203], ["In", "4a", 0, 0, 0], ["Hf", "4c", 0.25, 0.25, 0.25], ["S", "8h", 0, 0.0093, 0.2546], ["S", "8i", 0.2469, 0.25, 0.0085]], "relaxed_in": "r²SCAN", "starting_structure": "a calculated one from the Alexandria database"}, "ground_state": {"method": "r²SCAN", "program": "dft", "energy_above_hull_meV_per_atom": 26, "magnetic_order": "none"}, "notes_on_the_results": {"notes": ["The bands are r²SCAN's, corrected by a fit to HSE06's own levels at 48 k-points. Near the edges the fit misses a point that is left out of it by about 10 meV, on average.", "The bands have a gap of 1.29 eV, against a gap of 0.54 eV in r²SCAN with spin–orbit coupling.", "Within 0.3 eV of their top, the valence bands have maxima at Γ (one valley), at Γ (one valley, 0.04 eV lower) and at the zone-boundary point k = (0, 0, 1) (one valley, 0.19 eV lower). Here k is in the reciprocal axes of the conventional cell. Near the valence band's top the fit misses one of HSE06's own levels by 29 meV, so a valley there may be only the fit's, and the holes' masses and coefficients may be well off. Valleys with a barrier of under 15 meV between them count as one.", "At 900 K and light doping, the undoped crystal's own electrons and holes shrink the second set's values, which then hang on the gap.", "The undoped values hang on the gap, and the coefficient above all on the assumption that electrons and holes have the same relaxation time. At 900 K they hold only for a perfect crystal, since a real one's defects can outnumber so few carriers. At 300 and 600 K the gap is too wide for the sums to give them.", "The highest power factor is sought among the dopings of 10¹⁷ to 10²¹ per cm³ that give the coefficient the carriers' own sign, and leave the Fermi level within 0.5 eV of the gap. At 900 K it is still rising at one of those limits."]}, "run_times": {"this_property": ["r²SCAN+SOC single point with band energies, 7 runs (14 atoms, 72 k-points): from 8 s (bands at 6 k-points) to 44 s (bands at 50 k-points) on 16 vCPUs, summing to 2.6 min.", "Gaussian-process model of a hybrid's correction to the bands, 4 runs: 1 s each on 4 vCPUs (AMD EPYC), summing to 4 s.", "HSE06+SOC single point with band energies, 4 runs (14 atoms, 16 k-points, light settings): from 97 s to 2.9 min (both of those: bands at 12 k-points) on 32 vCPUs (Intel Xeon), summing to 8.4 min.", "BoltzTraP2, band interpolation and Boltzmann transport (14 atoms, 10 bands, 255 irreducible k-points): 3 s on 4 vCPUs (AMD EPYC).", "BoltzTraP2, band interpolation and search for valleys (14 atoms, 10 bands, 255 irreducible k-points): 2 s on 4 vCPUs (AMD EPYC).", "Together these used 5.2 vCPU-hours."]}}